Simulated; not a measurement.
{"formula": "Hf3Sn2S8", "space_group": "C2/m", "property": "spin–orbit splittings at the band edges", "method": {"name": "r²SCAN with spin–orbit coupling", "program": "dft", "known_error": "In our tests on 11 semiconductors with no atom heavier than tellurium, r²SCAN's split-off energies were typically 5% under the measured ones (in Carrier and Wei, arXiv:cond-mat/0403409), while its gaps are usually too narrow, and its spin splittings have had only one test against measurement (Sakano et al., arXiv:1205.3005)."}, "notes": ["The bands, and so the gap, were made self-consistent with spin–orbit coupling, with no atom moved.", "The crystal has an inversion, which with time reversal keeps every level twofold, so no band's spins are split.", "Coordinates of k are in the reciprocal axes of the conventional cell."], "structure": {"cell": {"a": 14.277, "b": 7.403, "c": 6.442, "beta": 108.07}, "sites": [["Hf", "2a", 0, 0, 0], ["Hf", "4h", 0, 0.2565, 0.5], ["Sn", "4i", 0.2902, 0, 0.8552], ["S", "4i", 0.1021, 0, 0.3994], ["S", "4i", 0.3886, 0, 0.5552], ["S", "8j", 0.1069, 0.2353, 0.8976]], "relaxed_in": "r²SCAN", "starting_structure": "a calculated one from the Alexandria database"}, "values": {"r²SCAN_gap_without_the_coupling_eV": 0.88, "r²SCAN_gap_with_the_coupling_eV": 0.87, "valence_top_at": "zone-boundary point k = (1, 0, 0)", "conduction_bottom_at": "Γ", "valence_spin_splitting_meV": 0, "valence_spin_splitting_coefficient_α_eV_Å": 0, "conduction_spin_splitting_meV": 0, "conduction_spin_splitting_coefficient_α_eV_Å": 0}, "ground_state": {"method": "r²SCAN", "program": "dft", "energy_above_hull_meV_per_atom": 64, "magnetic_order": "none"}, "notes_on_the_results": {"notes": ["Without the coupling, neither edge is a threefold level that lies clear of the other bands, so no split-off energy is given.", "The remaining notes are on the crystal's structure and ground state.", "At its size, the gap in r²SCAN is typically 20 to 40% too narrow, by our tests, and can be under half the real one."]}, "run_times": {"this_property": ["r²SCAN+SOC single point with band energies (13 atoms, 48 k-points, with a search for the band edges over many further k-points): 24 s on 16 vCPUs (AMD EPYC)."]}}